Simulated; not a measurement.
{"formula": "CsAuS", "space_group": "Cmcm", "property": "Seebeck coefficient against doping and temperature", "of": {"carriers": "holes"}, "method": {"name": "Boltzmann equation at a constant relaxation time, on r²SCAN's bands with spin–orbit coupling and without rVV10", "program": "The DFT code and BoltzTraP2 26.3.1", "known_error": "In our only tests with gaps over 1 eV in r²SCAN, on three oxides and TiCoSb, whose gaps reach 2.2 eV, it fell short of all 14 measured coefficients, typically by a third."}, "notes": ["BoltzTraP2 interpolated the bands from 228 k-points that symmetry leaves distinct, and misses further points near the edges by about 1 meV.", "Each mass is that of one parabolic band with as many holes and the same conductivity or Seebeck coefficient.", "The values without an axis are for grains of all orientations side by side.", "While one sign of carrier conducts, the coefficient depends on how the relaxation time changes with energy, and not on its length. The second set of values has scattering in proportion to the density of states, which in doped crystals missed measurements by more, nearly always falling short, and sometimes had the wrong sign.", "The highest power factor is sought among the dopings of 10¹⁷ to 10²¹ per cm³ that give the coefficient the carriers' own sign, and leave the Fermi level within 0.5 eV of the gap.", "Doping only moves the Fermi level in the static crystal's bands, which is crude at 10²¹ per cm³. Phonon drag and polarons are left out, and whether the crystal can be so doped or so heated isn't calculated.", "The remaining notes are on the crystal's structure and ground state.", "The gap in r²SCAN+rVV10 is typically 20 to 30% too narrow, by our tests.", "With spin–orbit coupling a gap in r²SCAN+rVV10 is usually too narrow, so it needn't be nearer the real one than the gap without."], "caution": "The crystal's structure or ground state is in some doubt; see the notes after the results.", "structure": {"cell": {"a": 6.92, "b": 8.431, "c": 6.633}, "sites": [["Cs", "4c", 0, 0.377, 0.25], ["Au", "4a", 0, 0, 0], ["S", "4c", 0, 0.8076, 0.25]], "relaxed_in": "r²SCAN+rVV10", "starting_structure": "a calculated one from the Materials Project"}, "values": {"net_doping_per_cm3": [1e+18, 1e+19, 1e+20, 1e+21], "seebeck_coefficient_microvolt_per_K": {"300 K": [534, 338, 160, 62], "600 K": [646, 449, 259, 112], "900 K": [714, 516, 321, 150]}, "seebeck_coefficient_with_scattering_by_density_of_states_microvolt_per_K": {"300 K": [468, 273, 100, -1], "600 K": [565, 368, 178, 45], "900 K": [634, 436, 244, 98]}, "seebeck_coefficient_by_axis_microvolt_per_K": {"a": {"300 K": [525, 329, 149, 35], "600 K": [619, 421, 229, 65], "900 K": [668, 470, 274, 90]}, "b": {"300 K": [524, 327, 146, 28], "600 K": [613, 415, 222, 54], "900 K": [659, 461, 264, 76]}, "c": {"300 K": [539, 343, 166, 72], "600 K": [660, 463, 274, 128], "900 K": [732, 534, 339, 166]}}, "conductivity_over_relaxation_time_1e18_per_ohm_m_s": {"300 K": [0.025, 0.25, 2.3, 16], "600 K": [0.02, 0.2, 1.9, 14], "900 K": [0.016, 0.16, 1.6, 13]}, "conductivity_over_relaxation_time_by_axis_1e18_per_ohm_m_s": {"a": {"300 K": [0.022, 0.22, 2.0, 10], "600 K": [0.015, 0.15, 1.4, 8.2], "900 K": [0.011, 0.1, 0.99, 6.5]}, "b": {"300 K": [0.0063, 0.062, 0.56, 2.6], "600 K": [0.0043, 0.042, 0.39, 2.1], "900 K": [0.0028, 0.028, 0.27, 1.6]}, "c": {"300 K": [0.046, 0.46, 4.4, 35], "600 K": [0.04, 0.4, 3.9, 33], "900 K": [0.035, 0.35, 3.5, 31]}}, "fermi_level_below_the_valence_band_top_eV": {"300 K": [-0.1, -0.03, 0.04, 0.19], "600 K": [-0.26, -0.14, -0.01, 0.17], "900 K": [-0.45, -0.27, -0.09, 0.14]}, "conductivity_mass_in_electron_masses": {"300 K": [1.1, 1.1, 1.2, 1.8], "600 K": [1.4, 1.4, 1.5, 2.0], "900 K": [1.7, 1.7, 1.8, 2.1]}, "seebeck_mass_in_electron_masses": {"300 K": [1.4, 1.4, 1.4, 2.1], "600 K": [1.6, 1.6, 1.7, 2.1], "900 K": [1.8, 1.8, 1.9, 2.0]}, "highest_power_factor_over_relaxation_time_1e10_W_per_m_K2_s": {"300 K": 6.1, "600 K": 18, "900 K": 29}, "doping_at_that_power_factor_per_cm3": {"300 K": 2e+20, "600 K": 7e+20, "900 K": 9e+20}, "seebeck_coefficient_at_that_power_factor_microvolt_per_K": {"300 K": 120, "600 K": 128, "900 K": 155}, "gap_of_these_bands_eV": 2.02}, "ground_state": {"method": "r²SCAN+rVV10", "program": "dft", "energy_above_hull_meV_per_atom": 0, "magnetic_order": "none"}, "notes_on_the_results": {"notes": ["The bands have a gap of 2.02 eV, against a gap of 2.17 eV without spin–orbit coupling.", "Within 0.3 eV of their top, the valence bands have maxima at the zone-boundary point k = (0, 1, 0) (one valley). Here k is in the reciprocal axes of the conventional cell. Valleys with a barrier of under 15 meV between them count as one.", "The remaining notes are on the crystal's structure and ground state.", "Learned potentials relaxed some other structures of this formula and put them higher, and DFT didn't calculate them, so one may still be lower."]}, "run_times": {"this_property": ["r²SCAN single point, 2 runs (6 atoms): 5 s (60 k-points) and 6 s (192 k-points) on 4 vCPUs (AMD EPYC).", "r²SCAN single point with band energies, 4 runs (6 atoms, 60 k-points): from 6 s (bands at 8 k-points) to 8 s (bands at 76 k-points) on 4 vCPUs (AMD EPYC), summing to 28 s.", "r²SCAN+SOC single point with band energies, 3 runs (6 atoms, 60 k-points): from 14 s (bands at 42 k-points) to 18 s (bands at 139 k-points) on 16 vCPUs (Intel Xeon), summing to 48 s.", "BoltzTraP2, band interpolation and Boltzmann transport (6 atoms, 6 bands, 228 irreducible k-points): 4 s on 4 vCPUs (AMD EPYC).", "BoltzTraP2, band interpolation and search for valleys (6 atoms, 6 bands, 228 irreducible k-points): 2 s on 4 vCPUs (AMD EPYC).", "Together these used 16 vCPU-minutes."]}}